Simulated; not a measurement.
{"formula": "AgRuO4", "space_group": "I-4", "property": "lattice thermal conductivity", "of": {"temperature_K": 300}, "method": {"name": "the phonons' Boltzmann equation with three-phonon, four-phonon and isotope scattering but none by electrons or spins, and wave-like tunnelling between branches, on forces from r²SCAN", "program": "The DFT code, phono3py 4.13 and FourPhonon 1.3, with our own scripts for the force constants", "known_error": "In our tests near 300 K, some in PBEsol, crystals that were too anharmonic for this method or had imaginary modes came out at 0.3 to 4 times the measured value."}, "notes": ["The crystal is taken as perfectly ordered, and any mixing of its elements on one kind of site, as in a solid solution, would usually lower the conductivity, and greatly if their masses differ widely.", "The supercells' electrons are smeared by 0.2 eV, which weakens any anomaly that comes from the Fermi surface.", "Wavevectors q are in the reciprocal axes of the conventional cell.", "The remaining notes are on the crystal's structure and ground state.", "Without a U, r²SCAN can turn an insulating oxide or halide with moments into a metal.", "r²SCAN can give a metal moments that are too large, or that the real one lacks, and can choose the wrong order."], "caution": "Some of these results are doubtful; see the notes after them.", "values": {"conductivity_W_per_m_K": null}, "structure": {"cell": {"a": 6.535, "c": 4.57}, "sites": [["Ag", "2a", 0, 0, 0], ["Ru", "2c", 0, 0.5, 0.25], ["O", "8g", 0.1171, 0.3183, 0.028]], "relaxed_in": "r²SCAN", "starting_structure": "a calculated one from the Alexandria database"}, "ground_state": {"method": "r²SCAN", "program": "dft", "energy_above_hull_meV_per_atom": 99, "magnetic_order": "ferromagnetic", "kind_of_order_is_decided_in_this_method": false}, "notes_on_the_results": {"notes": ["The conductivity isn't settled, since at 300 K the calculated widths of its phonons are on average 8.8% of their frequencies, and we trust this perturbation theory only up to 8%. Without four-phonon scattering, whose calculated rates are unsure once they are so high, the mean width would be 5.5%. The fitted force constants give no imaginary phonon.", "The solution itself came to 1.16 W/(m K), as a mean over directions. That and the figures below may be far off, and count as no values. In our tests, crystals that were too anharmonic mostly came out at 0.4 to 0.9 times their measured conductivities, but CuI at 4 times. The force constants were fitted to the forces in 244 randomly displaced supercells, without the long-range forces of Born charges, which need a gap.", "By direction, the solution came to 1.52 W/(m K) in the plane of a and b, and 0.45 along c.", "The forces are those of the ferromagnetic state that was calculated, at 0 K. Heat that the spins carry is left out, and so is their scattering of phonons. That scattering would lower the lattice's part, above all where the spins are disordered. In r²SCAN the crystal has no gap, or one of under 0.1 eV. Heat that electrons carry, which is most of a good metal's, is left out, and so is their scattering of phonons. In our test, InAs, InSb and black phosphorus, whose calculated gaps are under 0.1 eV, came within 13% of their measured conductivities. Cu, TiC and θ-TaN came within 15% of the lattice's part in published calculations that have that scattering, but W was 4 times as high. Al was about 2 to 3.5 times as high as published even without it. TiN, HfN, TaC and NbC, which were checked for their high values, were 4 to 9 times as high as published lattice parts.", "The heat capacity is 2.03 MJ/(m³ K). In displacements as large as classical thermal motion's, the cubic forces are 19% of the harmonic ones. The strongest bonds set that figure, which says little of a loosely held atom. Over all the modes, most of which carry little heat, the phonons' widths are on average 8.8% of their frequencies, and would be 5.5% without four-phonon scattering. Four-phonon collisions make 29% of the scattering of those that carry the heat.", "Half of the heat is carried by phonons below 39 cm⁻¹, and nine tenths below 149, in a spectrum that reaches 841 and whose widest gap runs from 345 to 732. Half is carried by free paths of over 4.3 nm, in modes that hold 3.6% of the heat capacity. Half is carried by phonons that are faster than 1.6 km/s, and half by those that live longer than 2.7 ps. These medians follow whichever modes still carry the heat, so more scattering can raise them. Those figures are of the mean over directions. In the worst one, half of the heat is carried by modes that hold 0.48% of the heat capacity, and the carriers' velocities have a median component that way of 0.87 km/s, and their lifetimes a median of 5.2 ps. In the best, those are 2.0%, 1.5 km/s and 2.6 ps.", "By frequency, in steps of 50 cm⁻¹ from zero, the shares of the heat are 66, 20, 4, 4, 1 and 2%, with 3% above 300. By branch, counted from the lowest at each wavevector, the first 6 carry 18, 32, 30, 5, 1 and 1%, and the other 12 together 13%.", "These are the 8 modes with the largest shares of the heat on this mesh of 2,106 wavevectors, each with its number of equivalent wavevectors, its frequency, speed and lifetime, and their joint share: branch 3 at q = (1/9, 0, 0), ×4, 17 cm⁻¹, 3.0 km/s, 16 ps, 2.3%; branch 3 at q = (1/9, 0, 1/13), ×8, 20 cm⁻¹, 2.7 km/s, 9.4 ps, 1.9%; branch 2 at q = (1/9, 0, 0), ×4, 7 cm⁻¹, 1.3 km/s, 65 ps, 1.8%; branch 1 at q = (1/9, 0, 0), ×4, 7 cm⁻¹, 1.3 km/s, 50 ps, 1.4%; branch 2 at q = (1/9, 1/9, 0), ×4, 17 cm⁻¹, 2.5 km/s, 15 ps, 1.4%; branch 2 at q = (1/9, 1/9, 1/13), ×8, 18 cm⁻¹, 2.2 km/s, 11 ps, 1.4%; branch 2 at q = (1/9, 0, 1/13), ×8, 10 cm⁻¹, 1.4 km/s, 22 ps, 1.2%; branch 3 at q = (1/9, 1/9, 0), ×4, 19 cm⁻¹, 2.8 km/s, 10 ps, 1.1%. The modes nearest Γ also stand for the longer waves that the mesh misses, so their shares, and those of the lowest frequencies, depend on the mesh. The four-phonon rates are sampled at random, so the lifetime and share of a mode that is scattered mostly that way can be far off.", "It would be 43% higher without four-phonon scattering, the same with one isotope of each element, and 1% lower by relaxation times, which treat every collision as resisting the flow. Tunnelling between modes gives 23% of it, or 0.27 W/(m K), which is left out of the shares of the heat above. Our own correction for the longest sound waves, which phono3py's mesh samples poorly, gives 5% of the conductivity. In grains of 100 nm, whose walls scatter every phonon, it is 1.07 W/(m K), or 92% as much. That includes 0.27 W/(m K) of tunnelling, which was calculated again with the walls' scattering added to the modes' widths. Of the heat in those grains, tunnelling aside, half is carried below 42 cm⁻¹ and nine tenths below 160, and the lowest three branches carry 78%. With tunnelling, the conductivity within such a grain is 1.41 W/(m K) along a, 1.41 along b and 0.39 along c. Tunnelling isn't calculated again for the mean values without four-phonon scattering and with one isotope of each element, but is held at 0.27 W/(m K).", "By the fitted force constants, the lowest optical mode at Γ is 67 cm⁻¹, moving the atoms mostly along c, with 60% of its kinetic energy on Ag, 24% on Ru and 15% on O; and the lowest mode of the waves that double the cell, at q = (1/2, 0, 1/2), is 31 cm⁻¹, with 54% of its kinetic energy on Ag, 27% on Ru and 18% on O. Under 40 cm⁻¹ the fit can be off by tens of cm⁻¹, and can hide a weak instability. A mode can be low because its atoms are heavy, so these shares needn't show which atom is held most loosely.", "At 300 K its phonons are strongly damped. Heat then also shifts their frequencies, which is left out, and can change the value by a third or more.", "Its harmonic spectrum, by frozen waves, leaves it unsettled whether any mode is imaginary.", "The remaining notes are on the crystal's structure and ground state.", "Another structure of this formula, one from the Materials Project in space group I4_1/a, lies 83 meV per atom below the crystal.", "The magnetic order is undecided, since the lowest states are too close to rank with confidence.", "The Ru ions lie on a symmetry axis and, by a rough count from the net moment, may have their d level partly filled. Uniform strains that split it led to no clearly lower state, but no run started from a Jahn–Teller distortion that alternates from ion to ion. So r²SCAN could have missed a gap that needs such a distortion, or an order of the orbitals or charges.", "The ground state leaves out spin–orbit coupling, which is strong on Ru, and can change or remove the moments, and with them the order and any gap."]}, "run_times": {"this_property": ["Drawing of randomly displaced supercells: 2 s on 4 vCPUs (AMD EPYC).", "r²SCAN single point, 248 runs (spin-polarised): from 13 s (18 atoms, 48 k-points) to 1.7 min (30 atoms, 54 k-points) on 16 vCPUs (Intel Xeon), summing to 2.9 h.", "phono3py and FourPhonon, phonon Boltzmann transport with three-phonon scattering and randomly sampled four-phonon processes, after a fit of force constants to given forces (6 atoms, 2,106 three-phonon q-points): 4.5 min on 16 vCPUs (AMD EPYC).", "Together these used 47 vCPU-hours."]}}